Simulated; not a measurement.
{"formula": "V6IrSn", "space_group": "Pm-3", "property": "plasma frequency and Fermi velocity", "method": {"name": "r²SCAN", "program": "The DFT code and BoltzTraP2 26.3.1", "known_error": "In our tests on 28 metals, its plasma frequencies missed the measured ones by 13% in the median and were mostly too high, most of all in the magnets Fe and FeSn, at 1.7 and 2.6 times the measured."}, "notes": ["BoltzTraP2 interpolated the bands from 121 irreducible k-points. The sums over the Fermi surface are at 300 K, without spin–orbit coupling. The plasma frequency is Drude's, unscreened. All electrons are taken to have one mean free path λ, which isn't calculated. Correlations that make electrons heavier are left out."], "values": {"plasma_frequency_eV": 2.71, "rms_fermi_velocity_1e5_m_per_s": 2.07, "resistivity_times_mean_free_path_1e-16_ohm_m2": 15.3}, "structure": {"cell": {"a": 4.842}, "sites": [["V", "6f", 0.2383, 0, 0.5], ["Ir", "1a", 0, 0, 0], ["Sn", "1b", 0.5, 0.5, 0.5]], "relaxed_in": "r²SCAN", "starting_structure": "a calculated one, made by putting other elements into a structure from the Materials Project or the Crystallography Open Database and relaxing it with the learned potential PET-OMat"}, "ground_state": {"method": "r²SCAN", "program": "dft", "energy_above_hull_meV_per_atom": 68, "magnetic_order": "none"}, "notes_on_the_results": {"notes": ["On their own k-mesh, these sums have 0.93 states per eV and atom at the Fermi level."]}, "run_times": {"this_property": ["r²SCAN single point with band energies, 2 runs (8 atoms, 432 k-points): 10 s (bands at 48 k-points) and 14 s (bands at 121 k-points) on 4 vCPUs (AMD EPYC).", "r²SCAN single point with band energies (8 atoms, 432 k-points, bands at 320 k-points): 12 s on 16 vCPUs (AMD EPYC).", "BoltzTraP2, band interpolation and Boltzmann transport, 2 runs (8 atoms, 6 bands): 4 s (121 irreducible k-points) and 5 s (48 irreducible k-points) on 4 vCPUs (AMD EPYC).", "Together these used 5.4 vCPU-minutes."]}}